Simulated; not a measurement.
{"formula": "La4PdSi3", "space_group": "Pmm2", "property": "band gap", "method": {"name": "HSE06, without phonons or spin–orbit coupling", "program": "dft", "known_error": "In our tests HSE06 closed several narrow gaps, of up to 0.3 eV, and an optical one of 0.75 eV. A zero can also be false where the real crystal has a lower symmetry."}, "caution": "The crystal's structure or ground state is in some doubt; see the notes after the results.", "structure": {"cell": {"a": 4.117, "b": 4.446, "c": 11.428}, "sites": [["La", "1a", 0, 0, 0], ["La", "1b", 0, 0.5, 0.497], ["La", "1c", 0.5, 0, 0.284], ["La", "1d", 0.5, 0.5, 0.7764], ["Pd", "1a", 0, 0, 0.708], ["Si", "1b", 0, 0.5, 0.205], ["Si", "1c", 0.5, 0, 0.5726], ["Si", "1d", 0.5, 0.5, 0.0771]], "relaxed_in": "r²SCAN", "starting_structure": "a calculated one from the Alexandria database"}, "values": {"band_gap_eV": 0.0}, "ground_state": {"method": "r²SCAN", "program": "dft", "energy_above_hull_meV_per_atom": 53, "band_gap_eV": 0.0, "magnetic_order": "ferrimagnetic", "kind_of_order_is_decided_in_this_method": false}, "notes_on_the_results": {"notes": ["Neither spin has a gap at the Fermi level in HSE06.", "The remaining notes are on the crystal's structure and ground state.", "The magnetic order is undecided, since the lowest states are too close to rank with confidence. DFT often gives a metal weak moments that the real one lacks, so this one's may not be real."]}, "run_times": {"this_property": ["HSE06 single point with band energies (8 atoms, 72 k-points, bands at 13 k-points, spin-polarised): 1.9 min on 16 vCPUs (AMD EPYC)."]}}